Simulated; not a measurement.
{"formula": "Fe3Pd", "space_group": "Fm-3m", "property": "relaxed structure and formation energy", "method": {"name": "r²SCAN", "program": "dft", "known_error": "On magnetic metals in our tests, it missed measured formation enthalpies by 0.08 eV per atom and volumes by 2% on average. Its competing phases and elements may have used one too. Put on one zero, their energies agreed within 0.13 meV per atom in nine of ten, but about one magnetic run in fifty ended in another state."}, "notes": ["A learned potential took the relaxation's first steps, and DFT finished it. No distortion of lower symmetry was looked for, except any that an order of spins or orbitals brings, so the crystal may be unstable against one.", "The hull is built from a list of measured and predicted phases of these elements, in the same method. Most of those were relaxed by a learned potential and then loosely by DFT, which in a few left the potential's cell as it was.", "In our tests the cohesive energies of 22 transition metals missed by 0.4 eV per atom on average, and a compound carries its elements' errors in proportion.", "The states at the Fermi level are averaged over about 0.1 eV.", "A label such as Fe1 counts that element's sites, in the structure's order.", "The formation energy is relative to ferromagnetic bcc Fe and fcc Pd (ferromagnetic in r²SCAN, unlike the real metal; the moments lower that metal by about 10 meV per Pd atom).", "r²SCAN puts the magnetic metals Cr, Fe and Co too low in energy beside many of their compounds, so one that has been made can seem unstable, most of all where that element is among its competing phases. In our tests, the formation energies of CoSb, Co₂P, Zr₂Co, HfCo₂, FeGe, FeSi and Cr₃Si lay about 0.1 to 0.2 eV per atom above measured ones, but those of Pt's alloys with Cr or Fe (CrPt₃, FePt, FePt₃ and Fe₃Pt) lay about as far below.", "r²SCAN can give a metal moments that are too large, or that the real one lacks, and can choose the wrong order."], "structure": {"cell": {"a": 5.909}, "sites": [["Fe", "4a", 0, 0, 0], ["Fe", "8c", 0.25, 0.25, 0.25], ["Pd", "4b", 0.5, 0.5, 0.5]], "relaxed_in": "r²SCAN", "before_relaxation": {"source": "a calculated one from the Open Quantum Materials Database", "space_group": "Fm-3m", "cell": {"a": 5.89}, "sites": [["Fe", "4a", 0, 0, 0], ["Fe", "8c", 0.25, 0.25, 0.25], ["Pd", "4b", 0.5, 0.5, 0.5]]}}, "values": {"formation_energy_eV_per_atom": 0.014, "energy_above_hull_meV_per_atom": 84, "cohesive_energy_eV_per_atom": 4.51, "band_gap_eV": 0.0, "states_at_fermi_level_per_eV_per_atom": 0.61, "unenhanced_sommerfeld_coefficient_mJ_per_K2_per_mol_of_atoms": 1.45, "density_g_per_cm3": 8.82, "volume_Å3_per_atom": 12.89, "magnetic_order": "ferromagnetic", "kind_of_order_is_decided_in_this_method": true, "net_moment_μB_per_formula_unit": 9.22, "dimensions_of_bonding": 3, "is_polar": false, "nearest_neighbours_Å": {"Fe–Fe": 2.56, "Fe–Pd": 2.56}, "neighbours": {"Fe1": "8 Fe at 2.56 Å and 6 Pd at 2.95 Å", "Fe2": "4 Pd at 2.56 Å and 10 Fe (4 at 2.56 and 6 at 2.95 Å)", "Pd": "14 Fe (8 at 2.56 and 6 at 2.95 Å)"}, "lowest_mixture_of_other_formulas": [{"formula": "Fe", "share_of_atoms": 0.625}, {"formula": "FePd2", "space_group": "I4/mmm", "share_of_atoms": 0.375, "formation_energy_eV_per_atom": -0.161, "structure_is_from": "Alexandria"}], "energy_above_that_mixture_meV_per_atom": 74}, "measured": ["Measured on Fe3Pd (Pm-3m): volume 13.91 Å³/atom (diffraction)."], "notes_on_the_results": {"notes": ["The crystal lies 84 meV per atom above another structure of this formula, one from our own calculations in space group P4/nmm. That structure has a formation energy of −0.070 eV per atom and 12.7 Å³ per atom, and is listed with 8 atoms in its primitive cell. On its own mesh of k-points, that structure's gap is zero in r²SCAN.", "Another structure of this formula, one from the Materials Project in space group Pm-3m, lies 5 meV per atom above the crystal, which counts as a tie, and has nearly the same volume."]}, "run_times": {"relaxation_and_ground_state": ["The learned potential PET-OMat, first guess at the structure, which DFT may not use (4 atoms): 11 s on 4 vCPUs (AMD EPYC).", "r²SCAN single point, 13 runs: from 3 s (4 atoms, 9×9×9 k-mesh, light settings) to 44 s (16 atoms, 420 k-points, spin-polarised) on 4 vCPUs, summing to 2.6 min.", "r²SCAN relaxation, 3 runs (spin-polarised): from 5 s (4 atoms, 9×9×9 k-mesh, 5 steps) to 39 s (8 atoms, 392 k-points, 6 steps) on 4 vCPUs, summing to 60 s.", "r²SCAN relaxation (16 atoms, 200 k-points, spin-polarised, 8 steps): 4 s on one H100 GPU.", "r²SCAN single point (4 atoms, 9×9×9 k-mesh, spin-polarised, light settings): 3 s on 4 vCPUs (AMD EPYC 9R45).", "r²SCAN single point with band energies (4 atoms, 16×16×16 k-mesh, bands at 145 k-points, spin-polarised): 17 s on 4 vCPUs (Intel Xeon Platinum 8488C).", "Together these used 17 vCPU-minutes and 4 s of an H100."]}}